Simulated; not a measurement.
{"formula": "LiCdAs", "space_group": "F-43m", "property": "orbital make-up of the electronic states", "method": {"name": "r²SCAN, with Löwdin's projections of the states", "program": "our DFT code", "known_error": "In our tests on 61 crystals, our DFT code and VASP agreed within 0.05 eV on a centre and 1 point on a share nine times in ten, but another choice of orbitals often changes a share by 10 to 60% of itself, and typically moves a centre by 0.1 eV, or by 0.3 for an early metal's d and 0.7 for a metal's p."}, "notes": ["Our DFT code projects the states on free atoms' orbitals, made orthogonal by Löwdin's method, and our own script averages over energy, so counts and shares are approximate.", "A shell's centre is the mean energy of the middle 80% of its filled states, over all its element's atoms, and its marks are the means around their 10% and 90% points. Its count includes its share of the bonds, so a formally empty shell has one too.", "In our tests against measurement (in arXiv:1505.05245 and arXiv:2007.11150), r²SCAN put the d states of Zn and Cd 1.6 to 3.2 eV too high.", "Energies are from the valence-band top, and states are counted down to −17 eV. A shell may have gaps between its marks, so its centre is a mean and needn't be a level. Weight in a distant band can pull a mark far out, and the centre too.", "The shares of the highest filled and the lowest empty state are means over any states that are degenerate with them. Those within 0.3 eV can differ, since a flatter band nearby can outweigh that state."], "caution": "Some of these results are doubtful; see the notes after them.", "structure": {"cell": {"a": 6.278}, "sites": [["Li", "4a", 0, 0, 0], ["Cd", "4b", 0.5, 0.5, 0.5], ["As", "4c", 0.25, 0.25, 0.25]], "relaxed_in": "r²SCAN", "starting_structure": "a calculated one from the Materials Project"}, "values": {"filled_shells": {"Cd 4d": {"electrons_per_atom": 10.0, "centre_eV": -8.85, "lower_mark_eV": -9.1, "upper_mark_eV": -8.4}, "As 4s": {"electrons_per_atom": 1.8, "centre_eV": -10.77, "lower_mark_eV": -11.4, "upper_mark_eV": -6.5}, "As 4p": {"electrons_per_atom": 4.8, "centre_eV": -2.43, "lower_mark_eV": -5.0, "upper_mark_eV": -0.9}}, "shares_within_0.3_eV_of_the_valence_band_top_percent": {"As 4p": 92, "Cd 4d": 4, "the rest": 3}, "shares_within_0.3_eV_of_the_conduction_band_bottom_percent": {"As 4s": 37, "As 4p": 12, "the rest": 50}, "shares_of_the_highest_filled_state_percent": {"As 4p": 94, "Cd 4d": 4, "the rest": 1}, "shares_of_the_lowest_empty_state_percent": {"As 4s": 44, "the rest": 56}}, "ground_state": {"method": "r²SCAN", "program": "our DFT code", "energy_above_hull_meV_per_atom": 0, "magnetic_order": "none"}, "notes_on_the_results": {"notes": ["At the conduction-band bottom the band is so light that few k-points lie near it, so the shares within 0.3 eV of it may be off by 10 points.", "The rest of the states lies in shells that aren't named, such as most elements' outer s, or in no orbital, as between the atoms. At the conduction-band bottom it is so large that the named shells are a poor description. Most metals' empty p shells aren't projected on, so their neighbours' counts and shares take in part of that weight.", "The remaining notes are on the crystal's structure and ground state.", "Learned potentials relaxed some other structures of this formula and put them higher, and DFT didn't calculate them, so one may still be lower.", "In r²SCAN, a gap as narrow as this crystal's is often half the real one, or less."]}, "run_times": {"this_property": ["Our DFT code, r²SCAN single point with density of states (3 atoms, 8×8×8 k-mesh, 15×15×15 k-mesh for the density of states): 8 s on 4 vCPUs (AMD EPYC)."]}}